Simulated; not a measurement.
{"material": "amorphous Ti₀.₈Zr₀.₂O₂ on SiGe₃", "family": "amorphous insulators on silicon, germanium and other cubic channels", "design": {"channel": "SiGe3", "host": "Ti", "guest": "Zr", "share": 0.2, "nitrogen": 0}, "what": "one periodic stack of amorphous Ti₀.₈Zr₀.₂O₂ and SiGe₃(001), with two interfaces", "formula": "Ti32Zr8Ge64O96Si24", "method": "A stack is periodic, with two abrupt interfaces on SiGe₃(001), and has no native oxide, interlayer, hydrogen or fixed charge. The insulator has just enough extra anions to take the electrons of the faces' cut bonds. The channel is an unstrained, ordered cell of eight atoms, and not a random alloy. The insulator was melted and quenched between the faces by the learned potential PET-MAD, with every mass set to 25 u, under restraints that keep the channel whole, its back bonds free of anions, the anions apart and the film unpolarised. Then r²SCAN relaxed it for up to about eight steps at one k-point, with the channel's inner planes held, and lined up the two sides by the potentials at their atoms. The insulator's edges are medians over 6 cells of the glass alone, which PET-MAD quenched and r²SCAN relaxed. They are from PBE0 with 1/ε∞ of exact exchange, in one snapshot of PET-MAD's zero-point and 300 K vibrations. The channel's edges are HSE06's at r²SCAN's lattice, with the valence edge raised as spin–orbit coupling raises r²SCAN's. The code is our DFT code, but for the channel's lattice and spin–orbit shift and the glass's ε∞, which are VASP's.", "check_against_measurements": {"summary": "This method failed its check, against internal photoemission from one group on 12 channels and photoemission from seven groups on silicon. Between channels, a change in the insulator's conduction edge over the channel's valence edge was 0.68 eV off (root mean square), where 0.5 was allowed and predicting no change gives 0.70. A change of insulator was 0.69 eV off for electrons, against 0.64, and 0.87 for holes, against 0.92. Without silica, both were about twice as far off as predicting no change. Against internal photoemission, the conduction edges of insulators other than silica lay 0.5 eV too low on silicon, on average, and 0.5 eV too high on germanium. Barriers for holes were 0.7 eV too high on average, and Al₂O₃'s and HfO₂'s on silicon 0.9 to 2.3 eV too high. Nine of the alloy channels weren't compared, SiGe among them. The channel's gap, which the barrier for electrons subtracts, is unchecked, as are the density, the permittivity and the bonds.", "properties": {}}, "caveats": ["The potential feels no long-range field, and it sets where the ions near the interface end up, and so the interface's dipole. Melting eight pairs again in r²SCAN moved their mean barriers by up to 0.7 eV, and the standard errors leave that out.", "A stack has a gap if r²SCAN gives it over 0.3 eV at its one k-point. The others are averaged in, and the mean is unsound if they are the majority.", "By our own rule, a cell is partly crystallised if its cations' strongest Bragg peak is over half a perfect crystal's. Glassy ones have 0.15 to 0.4 of it, and some lie between.", "The hybrid's gaps of these glasses can miss those of real films by about 2 eV either way. Silica's is 9.9 eV against a measured 8.9 (Afanas'ev and Stesmans, 2000)."], "this_stack": {"electron_barrier_ev": 0.688, "hole_barrier_ev": 3.275, "r2scan_gap_at_one_k_point_ev": 0.624}, "mean_of_all_stacks": {"electron_barrier_ev": 0.874, "hole_barrier_ev": 3.089, "percent_with_a_gap": 90.0}, "partly_crystallised": false, "strongest_bragg_peak_of_the_cations": 0.232, "mean_atom_of_the_channel_faces": {"bonds_to_insulator_anions": 2.062, "bonds_to_insulator_cations": 0.125, "bonds_along_the_face": 0.0, "share_with_under_four_bonds": 0.0}, "largest_force_left_ev_angstrom": 0.059, "quench_ps": 14.4, "structure_from_learned_potential": {"lattice_angstrom": [[11.229, 0.0, 0.0], [0.0, 11.229, 0.0], [0.0, 0.0, 30.847]], "sites_fractional": [["Ge", 0.0031, 0.9783, 0.456], ["Ge", 0.3015, 0.2731, 0.4586], ["Ge", 0.9978, 0.483, 0.4483], ["Ge", 0.2682, 0.7627, 0.4451], ["Ge", 0.4746, 0.9723, 0.4539], ["Ge", 0.7736, 0.2691, 0.4628], ["Ge", 0.4921, 0.4982, 0.4451], ["Ge", 0.777, 0.7684, 0.4606], ["Ge", 0.3813, 0.1236, 0.4077], ["Ge", 0.374, 0.6234, 0.4004], ["Ge", 0.8775, 0.1224, 0.4152], ["Ge", 0.8713, 0.6243, 0.4091], ["Si", 0.1452, 0.3685, 0.4114], ["Si", 0.13, 0.8794, 0.4043], ["Si", 0.6386, 0.3757, 0.4108], ["Si", 0.6312, 0.873, 0.4134], ["Si", 0.2516, 0.0051, 0.363], ["Si", 0.2459, 0.4962, 0.3624], ["Si", 0.75, 0.0009, 0.3677], ["Si", 0.7499, 0.4997, 0.3643], ["Ge", 0.0042, 0.2494, 0.3678], ["Ge", 0.0008, 0.7504, 0.3641], ["Ge", 0.5095, 0.2533, 0.3651], ["Ge", 0.5089, 0.7554, 0.3639], ["Ge", 0.1264, 0.1236, 0.3185], ["Ge", 0.3736, 0.3764, 0.3185], ["Ge", 0.1264, 0.6236, 0.3185], ["Ge", 0.3736, 0.8764, 0.3185], ["Ge", 0.6264, 0.1236, 0.3185], ["Ge", 0.8736, 0.3764, 0.3185], ["Ge", 0.6264, 0.6236, 0.3185], ["Ge", 0.8736, 0.8764, 0.3185], ["Ge", 0.0014, 0.9986, 0.272], ["Ge", 0.2486, 0.2514, 0.272], ["Ge", 0.0014, 0.4986, 0.272], ["Ge", 0.2486, 0.7514, 0.272], ["Ge", 0.5014, 0.9986, 0.272], ["Ge", 0.7486, 0.2514, 0.272], ["Ge", 0.5014, 0.4986, 0.272], ["Ge", 0.7486, 0.7514, 0.272], ["Ge", 0.3736, 0.1236, 0.2265], ["Ge", 0.3736, 0.6236, 0.2265], ["Ge", 0.8736, 0.1236, 0.2265], ["Ge", 0.8736, 0.6236, 0.2265], ["Si", 0.1264, 0.3764, 0.2265], ["Si", 0.1264, 0.8764, 0.2265], ["Si", 0.6264, 0.3764, 0.2265], ["Si", 0.6264, 0.8764, 0.2265], ["Si", 0.2486, 0.9986, 0.182], ["Si", 0.2486, 0.4986, 0.182], ["Si", 0.7486, 0.9986, 0.182], ["Si", 0.7486, 0.4986, 0.182], ["Ge", 0.0014, 0.2514, 0.182], ["Ge", 0.0014, 0.7514, 0.182], ["Ge", 0.5014, 0.2514, 0.182], ["Ge", 0.5014, 0.7514, 0.182], ["Ge", 0.1264, 0.1236, 0.1365], ["Ge", 0.3736, 0.3764, 0.1365], ["Ge", 0.1264, 0.6236, 0.1365], ["Ge", 0.3736, 0.8764, 0.1365], ["Ge", 0.6264, 0.1236, 0.1365], ["Ge", 0.8736, 0.3764, 0.1365], ["Ge", 0.6264, 0.6236, 0.1365], ["Ge", 0.8736, 0.8764, 0.1365], ["Ge", 0.0034, 0.9983, 0.0871], ["Ge", 0.2427, 0.2551, 0.088], ["Ge", 0.004, 0.4957, 0.0889], ["Ge", 0.2472, 0.7507, 0.0881], ["Ge", 0.497, 0.0031, 0.0917], ["Ge", 0.7526, 0.2504, 0.0912], ["Ge", 0.4995, 0.4975, 0.0882], ["Ge", 0.7528, 0.7495, 0.0891], ["Ge", 0.365, 0.1185, 0.0443], ["Ge", 0.3626, 0.6127, 0.0417], ["Ge", 0.8759, 0.1287, 0.0438], ["Ge", 0.8726, 0.6172, 0.0426], ["Si", 0.1391, 0.3929, 0.0409], ["Si", 0.1333, 0.8808, 0.0396], ["Si", 0.6345, 0.3763, 0.046], ["Si", 0.6334, 0.8893, 0.0498], ["Si", 0.2821, 0.976, 0.9927], ["Si", 0.2536, 0.5672, 0.9737], ["Si", 0.7284, 0.0266, 0.0026], ["Si", 0.7711, 0.4706, 0.9979], ["Ge", 0.9894, 0.2762, 0.0002], ["Ge", 0.0192, 0.7312, 0.9993], ["Ge", 0.5232, 0.2266, 0.0076], ["Ge", 0.4911, 0.7708, 0.0127], ["O", 0.9128, 0.2937, 0.8606], ["O", 0.2365, 0.9493, 0.7395], ["O", 0.858, 0.416, 0.7959], ["O", 0.8813, 0.5738, 0.579], ["Ti", 0.1906, 0.148, 0.8112], ["O", 0.5102, 0.7832, 0.5482], ["Zr", 0.1321, 0.9384, 0.5621], ["O", 0.6903, 0.2747, 0.8924], ["O", 0.7265, 0.1787, 0.8125], ["O", 0.8382, 0.9618, 0.7959], ["Ti", 0.9964, 0.7084, 0.8948], ["O", 0.4454, 0.0423, 0.6955], ["O", 0.1491, 0.6906, 0.8837], ["O", 0.307, 0.3788, 0.5988], ["Ti", 0.403, 0.0226, 0.7497], ["Zr", 0.6164, 0.6057, 0.5394], ["Ti", 0.4706, 0.4164, 0.5939], ["O", 0.5349, 0.02, 0.5962], ["Ti", 0.9839, 0.9586, 0.8217], ["O", 0.9112, 0.0982, 0.6892], ["O", 0.4614, 0.3747, 0.8766], ["O", 0.47, 0.8026, 0.6276], ["Ti", 0.8991, 0.4583, 0.6231], ["O", 0.0561, 0.3971, 0.6364], ["O", 0.4192, 0.8851, 0.8963], ["Ti", 0.837, 0.7609, 0.5755], ["O", 0.8881, 0.5851, 0.8949], ["Ti", 0.2073, 0.6241, 0.8322], ["O", 0.0979, 0.3868, 0.8806], ["O", 0.3985, 0.3934, 0.4724], ["O", 0.7954, 0.9599, 0.9636], ["O", 0.227, 0.6702, 0.7701], ["Ti", 0.5369, 0.2487, 0.9044], ["O", 0.6879, 0.963, 0.6629], ["O", 0.3016, 0.6196, 0.6319], ["O", 0.086, 0.8424, 0.8015], ["O", 0.5532, 0.7305, 0.9614], ["O", 0.3279, 0.7526, 0.8339], ["O", 0.4981, 0.2997, 0.7303], ["O", 0.684, 0.4728, 0.718], ["O", 0.7727, 0.9091, 0.5807], ["Ti", 0.6022, 0.2264, 0.7674], ["Zr", 0.0759, 0.0355, 0.7163], ["O", 0.1154, 0.2941, 0.8022], ["O", 0.3029, 0.5008, 0.8437], ["Ti", 0.0429, 0.223, 0.8904], ["O", 0.7532, 0.7318, 0.5156], ["O", 0.7134, 0.2322, 0.7248], ["O", 0.233, 0.7755, 0.5658], ["O", 0.2615, 0.9864, 0.8332], ["Ti", 0.8761, 0.4712, 0.5294], ["O", 0.3827, 0.8728, 0.9891], ["Ti", 0.7303, 0.5987, 0.9032], ["O", 0.2597, 0.4375, 0.9505], ["O", 0.2267, 0.2003, 0.874], ["O", 0.1362, 0.5492, 0.5755], ["O", 0.5079, 0.0441, 0.5026], ["Ti", 0.1685, 0.5768, 0.7249], ["Zr", 0.2754, 0.3769, 0.8907], ["O", 0.6911, 0.4948, 0.8577], ["O", 0.0606, 0.0692, 0.7793], ["O", 0.03, 0.9881, 0.6096], ["O", 0.2219, 0.4534, 0.6892], ["O", 0.7386, 0.9998, 0.8753], ["Ti", 0.812, 0.8937, 0.9099], ["Ti", 0.1144, 0.6666, 0.5374], ["Ti", 0.0113, 0.4055, 0.8228], ["Ti", 0.5911, 0.8489, 0.5909], ["O", 0.8856, 0.7807, 0.6342], ["O", 0.8779, 0.6753, 0.7381], ["O", 0.7425, 0.5023, 0.5041], ["Ti", 0.8083, 0.2182, 0.6741], ["O", 0.9829, 0.8911, 0.6958], ["O", 0.9072, 0.3628, 0.4736], ["O", 0.2797, 0.0262, 0.5738], ["O", 0.4624, 0.1175, 0.8826], ["O", 0.1187, 0.6188, 0.9774], ["Ti", 0.2125, 0.4845, 0.6227], ["O", 0.3288, 0.6514, 0.9401], ["O", 0.5178, 0.6062, 0.7931], ["O", 0.0265, 0.2143, 0.9475], ["O", 0.8752, 0.3507, 0.5691], ["O", 0.5025, 0.4352, 0.6503], ["O", 0.0578, 0.5606, 0.8227], ["Ti", 0.5652, 0.0553, 0.6532], ["Ti", 0.596, 0.3613, 0.6891], ["Ti", 0.3752, 0.7129, 0.5921], ["O", 0.8963, 0.5618, 0.6686], ["O", 0.5403, 0.6091, 0.4803], ["O", 0.0014, 0.7793, 0.5507], ["Ti", 0.6945, 0.0002, 0.8181], ["O", 0.7071, 0.5254, 0.9551], ["Zr", 0.4108, 0.1184, 0.549], ["O", 0.2957, 0.2033, 0.5086], ["O", 0.9168, 0.333, 0.7012], ["O", 0.4729, 0.2811, 0.9567], ["O", 0.5092, 0.257, 0.574], ["Ti", 0.9466, 0.7272, 0.6885], ["O", 0.0769, 0.0038, 0.5049], ["O", 0.1029, 0.6774, 0.6886], ["O", 0.0296, 0.0774, 0.8612], ["O", 0.5523, 0.0685, 0.7784], ["O", 0.313, 0.1518, 0.7752], ["O", 0.2586, 0.0235, 0.9436], ["O", 0.4209, 0.8629, 0.7718], ["O", 0.0102, 0.5486, 0.5016], ["O", 0.7671, 0.3661, 0.6407], ["Zr", 0.7065, 0.268, 0.5798], ["O", 0.9645, 0.7819, 0.9471], ["Ti", 0.3347, 0.0188, 0.8885], ["O", 0.5977, 0.3606, 0.8061], ["Ti", 0.4899, 0.7564, 0.8137], ["O", 0.8121, 0.1453, 0.6169], ["O", 0.728, 0.7621, 0.9047], ["O", 0.6164, 0.8552, 0.8194], ["Ti", 0.7557, 0.3203, 0.84], ["O", 0.7239, 0.2323, 0.5149], ["O", 0.052, 0.4721, 0.7414], ["O", 0.6322, 0.441, 0.5731], ["O", 0.6204, 0.2113, 0.6523], ["O", 0.1939, 0.6838, 0.4856], ["Ti", 0.0827, 0.3464, 0.6944], ["Ti", 0.245, 0.8498, 0.7896], ["O", 0.6281, 0.1195, 0.9842], ["Zr", 0.8508, 0.4978, 0.7334], ["O", 0.9374, 0.8471, 0.8684], ["Ti", 0.5369, 0.4935, 0.8358], ["O", 0.5252, 0.6468, 0.874], ["O", 0.8912, 0.8737, 0.4687], ["O", 0.3623, 0.8694, 0.4701], ["O", 0.6845, 0.7028, 0.5933], ["Ti", 0.4499, 0.7346, 0.9171], ["O", 0.4467, 0.5699, 0.568], ["Zr", 0.8709, 0.9715, 0.6381], ["O", 0.8721, 0.3759, 0.9831], ["O", 0.1346, 0.1963, 0.6972]]}, "structure_after_r2scan": {"lattice_angstrom": [[11.229, 0.0, 0.0], [0.0, 11.229, 0.0], [0.0, 0.0, 30.847]], "sites_fractional": [["Ge", 0.9958, 0.9771, 0.455], ["Ge", 0.2943, 0.2737, 0.4573], ["Ge", 0.9883, 0.485, 0.4469], ["Ge", 0.2632, 0.7641, 0.4449], ["Ge", 0.469, 0.9739, 0.454], ["Ge", 0.7681, 0.2708, 0.4595], ["Ge", 0.4841, 0.4952, 0.4441], ["Ge", 0.7711, 0.7695, 0.4583], ["Ge", 0.3769, 0.1242, 0.4077], ["Ge", 0.3681, 0.6232, 0.4005], ["Ge", 0.8743, 0.1225, 0.4146], ["Ge", 0.866, 0.625, 0.4079], ["Si", 0.14, 0.3723, 0.4122], ["Si", 0.1265, 0.8803, 0.4048], ["Si", 0.6342, 0.3785, 0.4102], ["Si", 0.6258, 0.8749, 0.4137], ["Si", 0.2498, 0.0039, 0.3627], ["Si", 0.2433, 0.4951, 0.3617], ["Si", 0.7479, 0.9995, 0.367], ["Si", 0.7476, 0.499, 0.363], ["Ge", 0.003, 0.25, 0.3674], ["Ge", 0.0, 0.7502, 0.3636], ["Ge", 0.5074, 0.2522, 0.3647], ["Ge", 0.5065, 0.7542, 0.3639], ["Ge", 0.1264, 0.1236, 0.3185], ["Ge", 0.3736, 0.3764, 0.3185], ["Ge", 0.1264, 0.6236, 0.3185], ["Ge", 0.3736, 0.8764, 0.3185], ["Ge", 0.6264, 0.1236, 0.3185], ["Ge", 0.8736, 0.3764, 0.3185], ["Ge", 0.6264, 0.6236, 0.3185], ["Ge", 0.8736, 0.8764, 0.3185], ["Ge", 0.0014, 0.9986, 0.272], ["Ge", 0.2486, 0.2514, 0.272], ["Ge", 0.0014, 0.4986, 0.272], ["Ge", 0.2486, 0.7514, 0.272], ["Ge", 0.5014, 0.9986, 0.272], ["Ge", 0.7486, 0.2514, 0.272], ["Ge", 0.5014, 0.4986, 0.272], ["Ge", 0.7486, 0.7514, 0.272], ["Ge", 0.3736, 0.1236, 0.2265], ["Ge", 0.3736, 0.6236, 0.2265], ["Ge", 0.8736, 0.1236, 0.2265], ["Ge", 0.8736, 0.6236, 0.2265], ["Si", 0.1264, 0.3764, 0.2265], ["Si", 0.1264, 0.8764, 0.2265], ["Si", 0.6264, 0.3764, 0.2265], ["Si", 0.6264, 0.8764, 0.2265], ["Si", 0.2486, 0.9986, 0.182], ["Si", 0.2486, 0.4986, 0.182], ["Si", 0.7486, 0.9986, 0.182], ["Si", 0.7486, 0.4986, 0.182], ["Ge", 0.0014, 0.2514, 0.182], ["Ge", 0.0014, 0.7514, 0.182], ["Ge", 0.5014, 0.2514, 0.182], ["Ge", 0.5014, 0.7514, 0.182], ["Ge", 0.1264, 0.1236, 0.1365], ["Ge", 0.3736, 0.3764, 0.1365], ["Ge", 0.1264, 0.6236, 0.1365], ["Ge", 0.3736, 0.8764, 0.1365], ["Ge", 0.6264, 0.1236, 0.1365], ["Ge", 0.8736, 0.3764, 0.1365], ["Ge", 0.6264, 0.6236, 0.1365], ["Ge", 0.8736, 0.8764, 0.1365], ["Ge", 0.0044, 0.9988, 0.0877], ["Ge", 0.2426, 0.2525, 0.0885], ["Ge", 0.0052, 0.494, 0.0897], ["Ge", 0.2487, 0.7502, 0.089], ["Ge", 0.4981, 0.0012, 0.0917], ["Ge", 0.7534, 0.2496, 0.0911], ["Ge", 0.4997, 0.4979, 0.0893], ["Ge", 0.7504, 0.7511, 0.0909], ["Ge", 0.3667, 0.1176, 0.0441], ["Ge", 0.3653, 0.6142, 0.0427], ["Ge", 0.8791, 0.129, 0.0428], ["Ge", 0.8707, 0.6198, 0.0463], ["Si", 0.1448, 0.3944, 0.041], ["Si", 0.1358, 0.8803, 0.0404], ["Si", 0.6341, 0.3789, 0.0466], ["Si", 0.6356, 0.8887, 0.0489], ["Si", 0.2843, 0.9733, 0.9933], ["Si", 0.2438, 0.5641, 0.98], ["Si", 0.7283, 0.0293, 0.0031], ["Si", 0.7723, 0.478, 0.0007], ["Ge", 0.9897, 0.2836, 0.0019], ["Ge", 0.0176, 0.7294, 0.0049], ["Ge", 0.5232, 0.2297, 0.0094], ["Ge", 0.493, 0.7699, 0.0133], ["O", 0.8806, 0.3218, 0.8631], ["O", 0.2043, 0.9579, 0.7343], ["O", 0.8265, 0.4342, 0.7952], ["O", 0.8601, 0.5765, 0.5778], ["Ti", 0.1582, 0.1607, 0.8136], ["O", 0.4877, 0.7871, 0.5471], ["Zr", 0.1107, 0.9434, 0.5632], ["O", 0.6624, 0.2942, 0.8929], ["O", 0.6976, 0.2014, 0.8132], ["O", 0.8108, 0.9799, 0.7991], ["Ti", 0.9746, 0.7308, 0.8973], ["O", 0.4187, 0.0423, 0.6962], ["O", 0.1205, 0.6848, 0.8839], ["O", 0.2847, 0.3786, 0.5944], ["Ti", 0.3719, 0.039, 0.7508], ["Zr", 0.5999, 0.6078, 0.537], ["Ti", 0.4477, 0.4172, 0.5893], ["O", 0.5109, 0.0195, 0.5968], ["Ti", 0.9604, 0.9775, 0.8221], ["O", 0.8761, 0.1036, 0.6888], ["O", 0.433, 0.3948, 0.88], ["O", 0.4488, 0.7994, 0.6266], ["Ti", 0.8677, 0.461, 0.6218], ["O", 0.0287, 0.4062, 0.6323], ["O", 0.404, 0.887, 0.8869], ["Ti", 0.8157, 0.7677, 0.5722], ["O", 0.8711, 0.6057, 0.8896], ["Ti", 0.1794, 0.635, 0.8306], ["O", 0.0684, 0.4162, 0.8803], ["O", 0.3968, 0.3881, 0.4731], ["O", 0.7865, 0.9675, 0.9604], ["O", 0.201, 0.6791, 0.763], ["Ti", 0.5098, 0.2658, 0.9044], ["O", 0.6619, 0.9601, 0.6629], ["O", 0.2805, 0.618, 0.6297], ["O", 0.0609, 0.8578, 0.8018], ["O", 0.5424, 0.7201, 0.9604], ["O", 0.2787, 0.7702, 0.8301], ["O", 0.469, 0.3182, 0.7298], ["O", 0.6521, 0.4901, 0.7141], ["O", 0.7495, 0.9147, 0.5787], ["Ti", 0.5729, 0.2523, 0.768], ["Zr", 0.0451, 0.0431, 0.7147], ["O", 0.0772, 0.3076, 0.8044], ["O", 0.2855, 0.5173, 0.8399], ["Ti", 0.0184, 0.2488, 0.8899], ["O", 0.7382, 0.7354, 0.5137], ["O", 0.6889, 0.2597, 0.7269], ["O", 0.2118, 0.7808, 0.5662], ["O", 0.2239, 0.0175, 0.8407], ["Ti", 0.8633, 0.4739, 0.5275], ["O", 0.3883, 0.8727, 0.9835], ["Ti", 0.7181, 0.6137, 0.9057], ["O", 0.2503, 0.443, 0.951], ["O", 0.1948, 0.2294, 0.875], ["O", 0.1182, 0.5523, 0.5716], ["O", 0.4948, 0.0433, 0.5041], ["Ti", 0.1399, 0.5789, 0.7189], ["Zr", 0.2472, 0.3997, 0.8896], ["O", 0.6547, 0.5202, 0.862], ["O", 0.0346, 0.0805, 0.778], ["O", 0.0039, 0.9953, 0.6104], ["O", 0.1956, 0.4547, 0.6849], ["O", 0.6898, 0.0265, 0.8754], ["Ti", 0.7735, 0.9185, 0.9049], ["Ti", 0.0963, 0.6725, 0.5347], ["Ti", 0.9797, 0.4239, 0.8234], ["Ti", 0.568, 0.851, 0.5899], ["O", 0.8584, 0.7872, 0.6325], ["O", 0.8503, 0.68, 0.736], ["O", 0.73, 0.5057, 0.5028], ["Ti", 0.7728, 0.2235, 0.6729], ["O", 0.9527, 0.8959, 0.6955], ["O", 0.8987, 0.3652, 0.4735], ["O", 0.2582, 0.0298, 0.575], ["O", 0.4352, 0.1345, 0.8816], ["O", 0.1077, 0.6085, 0.9863], ["Ti", 0.1908, 0.4859, 0.6186], ["O", 0.3026, 0.6633, 0.9459], ["O", 0.4859, 0.6408, 0.7984], ["O", 0.0175, 0.2298, 0.9468], ["O", 0.8528, 0.3547, 0.5685], ["O", 0.4771, 0.4375, 0.6456], ["O", 0.037, 0.5726, 0.8134], ["Ti", 0.5388, 0.0533, 0.6543], ["Ti", 0.5688, 0.3727, 0.6871], ["Ti", 0.3546, 0.7139, 0.5899], ["O", 0.864, 0.568, 0.6664], ["O", 0.5251, 0.611, 0.4791], ["O", 0.9818, 0.7835, 0.551], ["Ti", 0.6623, 0.0244, 0.8167], ["O", 0.7135, 0.5384, 0.9578], ["Zr", 0.391, 0.1173, 0.5482], ["O", 0.2814, 0.2032, 0.5074], ["O", 0.8861, 0.3412, 0.6956], ["O", 0.4662, 0.2839, 0.9594], ["O", 0.4925, 0.2548, 0.5734], ["Ti", 0.917, 0.7323, 0.686], ["O", 0.0642, 0.005, 0.5053], ["O", 0.074, 0.6805, 0.6831], ["O", 0.0009, 0.1054, 0.8584], ["O", 0.5241, 0.0925, 0.7778], ["O", 0.2783, 0.1625, 0.7755], ["O", 0.2506, 0.0221, 0.945], ["O", 0.3815, 0.8918, 0.7783], ["O", 0.9935, 0.5578, 0.4994], ["O", 0.731, 0.3689, 0.6382], ["Zr", 0.6853, 0.2692, 0.5741], ["O", 0.9602, 0.7721, 0.9525], ["Ti", 0.3168, 0.026, 0.8885], ["O", 0.5663, 0.3862, 0.8075], ["Ti", 0.4536, 0.7852, 0.8252], ["O", 0.777, 0.1489, 0.616], ["O", 0.7031, 0.7767, 0.9022], ["O", 0.583, 0.8801, 0.8192], ["Ti", 0.7247, 0.3433, 0.8407], ["O", 0.7121, 0.2332, 0.5113], ["O", 0.0221, 0.4771, 0.7347], ["O", 0.6089, 0.4406, 0.568], ["O", 0.5912, 0.2079, 0.6587], ["O", 0.1873, 0.6872, 0.4863], ["Ti", 0.0524, 0.3521, 0.6895], ["Ti", 0.2116, 0.8417, 0.7785], ["O", 0.6267, 0.1223, 0.9868], ["Zr", 0.8198, 0.5049, 0.731], ["O", 0.9159, 0.8786, 0.8742], ["Ti", 0.4992, 0.5203, 0.8378], ["O", 0.474, 0.666, 0.8764], ["O", 0.8892, 0.868, 0.4689], ["O", 0.3574, 0.87, 0.47], ["O", 0.6642, 0.7067, 0.5909], ["Ti", 0.4211, 0.7505, 0.924], ["O", 0.4278, 0.5729, 0.5654], ["Zr", 0.8437, 0.9763, 0.6373], ["O", 0.8727, 0.3841, 0.9858], ["O", 0.1028, 0.202, 0.694]]}, "definitions": "The barrier for holes is the channel's valence edge less the insulator's, and that for electrons is the insulator's conduction edge less the channel's. By our own rule, the glass's valence edge passes over one filled level for every 20 anions, which in oxides usually puts it 0.2 to 0.7 eV under the highest, and with nitrogen can put it further. Its conduction edge passes over up to as many empty levels that are spread over fewer than ten atoms.", "run_times": ["r²SCAN and HSE06 on the channel's crystal in our DFT code (8 atoms): 227 s on 16 vCPUs (AMD EPYC).", "melt, quench and vibrations of the glass with PET-MAD, 6 runs (105 atoms): 916 to 2,461 s each on 4 vCPUs (AMD EPYC, Intel Xeon).", "r²SCAN relaxation of the glass in our DFT code, 6 runs (105 atoms): 199 to 940 s each on 16 vCPUs (AMD EPYC, Intel Xeon).", "levels of the glass in our DFT code, once with HSE06 and twice with dielectric-dependent PBE0, 6 runs (105 atoms): 274 to 733 s each on 16 vCPUs (AMD EPYC, Intel Xeon).", "melt and quench of the insulator on the channel with PET-MAD, 10 runs (224 atoms): 1,045 to 4,092 s each on 16 vCPUs (AMD EPYC).", "r²SCAN relaxation of the stack in our DFT code, 10 runs (224 atoms): 155 to 643 s each on 16 vCPUs (AMD EPYC, Intel Xeon)."]}